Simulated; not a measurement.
{"formula": "Fe3Co2", "space_group": "I4/mmm", "property": "plasma frequency and Fermi velocity", "method": {"name": "r²SCAN", "program": "The DFT code and BoltzTraP2 26.3.1", "known_error": "In our tests on 28 metals, its plasma frequencies missed the measured ones by 13% in the median and were mostly too high, most of all in the magnets Fe and FeSn, at 1.7 and 2.6 times the measured."}, "notes": ["BoltzTraP2 interpolated the bands from 302 irreducible k-points. The sums over the Fermi surface are at 300 K, without spin–orbit coupling. The plasma frequency is Drude's, unscreened. All electrons are taken to have one mean free path λ, which isn't calculated. Correlations that make electrons heavier are left out.", "These are the figures of the magnetic order that is given, and can change much with that order.", "The remaining notes are on the crystal's structure and ground state.", "r²SCAN puts the magnetic metals Cr, Fe and Co too low in energy beside many of their compounds, so one that has been made can seem unstable, most of all where that element is among its competing phases.", "r²SCAN can give a metal moments that are too large, or that the real one lacks, and can choose the wrong order."], "structure": {"cell": {"a": 2.835, "c": 14.321}, "sites": [["Fe", "2a", 0, 0, 0], ["Fe", "4e", 0, 0, 0.1976], ["Co", "4e", 0, 0, 0.4009]], "relaxed_in": "r²SCAN", "starting_structure": "a calculated one from the Alexandria database"}, "values": {"plasma_frequency_eV": 6.52, "rms_fermi_velocity_1e5_m_per_s": 7.6, "resistivity_times_mean_free_path_1e-16_ohm_m2": 10.6, "lowest_plasma_frequency_eV": 6.51, "highest_plasma_frequency_eV": 6.55, "resistivity_times_mean_free_path_along_best_axis_1e-16_ohm_m2": 10.1, "resistivity_times_mean_free_path_along_worst_axis_1e-16_ohm_m2": 11.9, "spin_polarisation_of_current_percent": 78}, "ground_state": {"method": "r²SCAN", "program": "dft", "energy_above_hull_meV_per_atom": 3, "magnetic_order": "ferromagnetic"}, "notes_on_the_results": {"notes": ["The plasma frequency is 6.51 eV in the ab plane and 6.55 along c, with a root mean square of 6.52.", "The resistivity times λ is 10.1 × 10⁻¹⁶ Ω m² in the ab plane and 11.9 along c, with a harmonic mean of 10.6.", "The mean plasma frequency is 6.15 eV for the majority spin and 2.17 eV for the minority spin, which add in squares. In these sums the two spins have 0.13 and 0.19 states per eV and atom, with root-mean-square velocities of 11.2 and 3.30 × 10⁵ m/s. With one relaxation time, the current's spin polarisation is 78%, in favour of the majority spin."]}, "run_times": {"this_property": ["r²SCAN single point with band energies (5 atoms, 1,600 k-points, bands at 157 k-points, spin-polarised): 25 s on 4 vCPUs (AMD EPYC).", "r²SCAN single point with band energies, 2 runs (5 atoms, 1,600 k-points, spin-polarised): 9 s (bands at 302 k-points) and 10 s (bands at 320 k-points) on 16 vCPUs (AMD EPYC).", "BoltzTraP2, band interpolation and Boltzmann transport, 2 runs (5 atoms, 11 bands): 21 s (302 irreducible k-points) and 26 s (157 irreducible k-points) on 4 vCPUs (AMD EPYC).", "Together these used 9.9 vCPU-minutes."]}}